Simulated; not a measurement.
{"formula": "Ca3UZr2N6", "space_group": "C2/m", "property": "electric field gradients and quadrupole couplings", "method": {"name": "r²SCAN", "program": "dft", "known_error": "In our tests on 74 crystals, none a known magnet or with a U, 83 quadrupole couplings lay typically 10% from the measured ones, but small ones can be far off, and in four salts with nearly degenerate d orbitals Fe's Mössbauer splittings were mostly 1.6 to 3 times too large."}, "notes": ["The gradients are for atoms at rest. Vzz is the tensor's principal value of largest size. A coupling is the size of eQVzz/h, for the isotope's tabulated quadrupole moment Q (Stone, IAEA, INDC(NDS)-0833, 2021). A site's number counts its element's sites in the structure's order.", "Spin–orbit coupling is left out, which can move the gradients at and beside U. In our tests it moved some heavy elements' by next to nothing, and Bi's in Bi₂Se₃ by over half.", "The gradients are those of the magnetic state, whose order, uneven filling of the orbitals or slight distortion can give a site a gradient or an asymmetry that the structure's symmetry forbids. Where it makes a site's atoms differ, the largest is given. An NQR line leaves out the hyperfine field of that order, which would split it.", "The remaining notes are on the crystal's structure and ground state.", "A partly filled 5f shell has several states in r²SCAN, and a calculation can end in one that is up to 0.1 eV per atom above the lowest, with another gap and another ranking of the magnetic orders. In our tests, r²SCAN's volumes for metals with moments on uranium ran from 4% too small to 7% too large. In our tests against measurement, r²SCAN bound U₂N₃ too strongly, by 0.12 to 0.15 eV per atom, though it had UN's formation energy right.", "DFT can miss strong correlation in the 5f bands of uranium, so the real states at the Fermi level may be quite different.", "r²SCAN can give a metal moments that are too large, or that the real one lacks, and can choose the wrong order."], "caution": "Some of these results are doubtful; see the notes after them.", "structure": {"cell": {"a": 5.829, "b": 10.093, "c": 5.937, "beta": 109.1}, "sites": [["Ca", "2a", 0, 0, 0], ["Ca", "4g", 0, 0.3312, 0], ["U", "2d", 0, 0.5, 0.5], ["Zr", "4h", 0, 0.1664, 0.5], ["N", "4i", 0.239, 0, 0.7134], ["N", "8j", 0.2374, 0.3338, 0.7146]], "relaxed_in": "r²SCAN", "starting_structure": "a calculated one from the Alexandria database"}, "values": {"sites": {"Ca1": {"Vzz_1e21_V_per_m2": -1.88, "asymmetry": 0.15, "isotope": "43Ca", "quadrupole_coupling_size_MHz": 1.86, "highest_NQR_line_MHz": 0.397}, "Ca2": {"Vzz_1e21_V_per_m2": -1.91, "asymmetry": 0.04, "isotope": "43Ca", "quadrupole_coupling_size_MHz": 1.88, "highest_NQR_line_MHz": 0.404}, "U": {"Vzz_1e21_V_per_m2": null}, "Zr": {"Vzz_1e21_V_per_m2": 3.51, "asymmetry": 0.06, "isotope": "91Zr", "quadrupole_coupling_size_MHz": 14.9, "highest_NQR_line_MHz": 4.48}, "N1": {"Vzz_1e21_V_per_m2": -0.89, "asymmetry": 0.06, "Vzz_axis": "at 19° to its shortest bond (to U)", "isotope": "14N", "quadrupole_coupling_size_MHz": 0.44, "highest_NQR_line_MHz": 0.337}, "N2": {"Vzz_1e21_V_per_m2": -0.89, "asymmetry": 0.16, "Vzz_axis": "at 16° to its shortest bond (to U)", "isotope": "14N", "quadrupole_coupling_size_MHz": 0.442, "highest_NQR_line_MHz": 0.349}}}, "ground_state": {"method": "r²SCAN", "program": "dft", "energy_above_hull_meV_per_atom": 0, "magnetic_order": "ferromagnetic", "kind_of_order_is_decided_in_this_method": false}, "notes_on_the_results": {"notes": ["In 10²¹ V/m², Vzz comes out as +35.8 (asymmetry 0.00) at U. That isn't given as a value, since the f shell may be partly filled, and this calculation can't be relied on for which of its orbitals are filled.", "By Löwdin's projections, N1's p orbital along the axis of Vzz holds 1.40 electrons, and the two across it 1.40 each on average; N2's p orbital along the axis of Vzz holds 1.40 electrons, and the two across it 1.40 each on average. These counts move charge from anions to cations, so they compare only between sites with like neighbours, and to about 0.03 electron. In our tests an imbalance of under 0.2 electron followed the gradient poorly.", "At Ca1, Ca2 and Zr, a coarser mesh of k-points may change the gradient by up to a quarter, or by 0.04 × 10²¹ V/m² where it is small.", "The remaining notes are on the crystal's structure and ground state.", "The ground state's moments on uranium are the spins alone, without the orbital moments that spin–orbit coupling brings. The real moments on uranium, and their order, may be quite different, and in many such metals they vanish.", "The magnetic order is undecided, since the lowest states are too close to rank with confidence."]}, "run_times": {"this_property": ["r²SCAN single point with electric field gradients, 2 runs (12 atoms, spin-polarised): 38 s (576 k-points) and 71 s (11×11×11 k-mesh) on 16 vCPUs (AMD EPYC).", "r²SCAN single point (12 atoms, 720 k-points, spin-polarised): 41 s on 16 vCPUs (AMD EPYC).", "Together these used 40 vCPU-minutes."]}}